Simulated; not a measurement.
{"material": "amorphous Ge₄₉Se₅₁", "family": "infrared chalcogenide glasses", "design": {"base": "Ge", "second": "Se", "second_percent": 51, "third": null, "third_percent": 0, "fourth": null, "fourth_percent": 0}, "nominal_atomic_percent": {"Ge": 49.0, "Se": 51.0}, "method": "One cell of this glass, which learned potentials quenched from the melt and DFT then relaxed. One cell's values scatter about the glass's. The melts were cooled under a load, which was chosen to bring six trial glasses near their measured densities. So fast a quench leaves more disorder than a real glass has, and the composition may really crystallise or unmix. VASP then calculated the cells in r²SCAN+rVV10 at one k-point, without spin. A cell counts as relaxed if no force is over 0.15 eV/Å. A learned potential proposes how the ions follow a strain or a field, and directions in which it slides are pinned. That can leave one cell's modulus a fifth too high. The moduli are Voigt's averages, an upper bound. Neighbours are counted within 0.4 Å of the sum of their covalent radii but not across four-membered rings, and their means are over the atoms. The mean bond length averages each kind of bond's median. The formation energy is from the elements' crystals and molecules, whose runs had their own cutoff and k-meshes, with no correction. The electrons' responses are plain r²SCAN's. The spectrum is of independent electrons on a finer mesh, with the empty bands raised by HSE06's shift. Tauc's line is fitted where α is 100,000 to 400,000 per cm. The index is at 1550 nm, from that spectrum alone. The index leaves out the defects' absorption, below the Tauc gap or under 0.25 eV in r²SCAN. A nearly gapless cell's index can be a fifth from the others'.", "check_against_measurements": {"summary": "Against measurements on chalcogenide films and glasses, this method's mean error, and its root-mean-square error in a change, were: density 3% low and 4% (32 cases, and 1 with no value); Young's modulus 14% low and 20% (32 cases); index 7% high and 11% (18 cases); dielectric constant κ 4% high and 24% (8 cases, and 2 with no value); Tauc gap 22% low and 29% (27 cases). Over amorphous materials of all sorts, they were 1% high and 2% for 50 bond lengths, and 1% high and 13% for 53 coordination numbers. Between like materials the Tauc gap did no better than predicting no change. There were too few cases to judge dielectric constant κ. No formation energy or thermal conductivity was compared.", "properties": {"density": {"bar": "met", "least_change_taken_as_resolved": "10%"}, "Young's modulus": {"bar": "missed, with an error in a change of 20%, against a bar of 13% and 44% for predicting no change", "least_change_taken_as_resolved": "22%"}, "refractive index": {"bar": "missed, with an error in a change of 11%, against a bar of 3.5% and 22% for predicting no change", "least_change_taken_as_resolved": "13%"}, "mean bond length": {"bar": "missed, with an error in a change of 2.7% among films, against a bar of 2% and 22% for predicting no change", "least_change_taken_as_resolved": "4%"}, "mean coordination number": {"bar": "missed, with an error in a change of 13% (15% among films), against a bar of 10% and 69% for predicting no change", "least_change_taken_as_resolved": "17%"}}, "failed": {"Tauc gap, between like materials": "an error in a change of 29%, against a bar of 9% and 24% for predicting no change"}}, "atoms_in_the_cell": {"Ge": 49, "Se": 51}, "density_g_per_cm3": 4.678, "youngs_modulus_gpa": 29.312, "mean_coordination": 2.96, "mean_bond_length_angstrom": 2.485, "formation_energy_ev_per_atom": -0.121, "bulk_modulus_gpa": 21.232, "shear_modulus_gpa": 11.541, "failures": [], "structure_from_the_learned_potential": {"cubic_cell_side_angstrom": 13.899, "positions_angstrom": {"Ge": [[13.43, 11.364, 2.262], [3.733, 11.927, 2.089], [5.446, 4.782, 2.833], [5.469, 12.386, 3.797], [12.048, 6.918, 12.986], [8.179, 2.839, 9.771], [1.201, 7.744, 11.846], [5.29, 1.63, 1.279], [8.697, 9.635, 10.961], [6.491, 13.429, 11.324], [12.726, 4.206, 7.966], [12.071, 12.59, 9.008], [8.886, 6.418, 9.473], [8.404, 10.206, 5.451], [7.866, 6.397, 4.731], [2.777, 7.14, 8.852], [9.513, 3.46, 12.445], [2.734, 4.343, 5.036], [12.261, 3.287, 0.684], [13.243, 6.04, 2.916], [0.463, 9.238, 1.177], [7.187, 1.844, 4.47], [10.52, 8.853, 6.258], [1.642, 0.869, 6.625], [5.51, 2.774, 12.628], [4.718, 11.538, 6.02], [9.542, 11.756, 11.912], [3.872, 9.211, 8.225], [12.511, 11.771, 6.054], [1.443, 1.876, 12.228], [3.059, 11.358, 9.464], [9.092, 12.811, 0.353], [1.161, 0.956, 1.34], [4.49, 8.559, 2.629], [1.284, 0.195, 4.013], [0.833, 0.965, 9.083], [6.711, 1.898, 7.045], [11.85, 1.504, 6.099], [11.672, 0.236, 13.558], [3.349, 5.892, 0.395], [3.399, 3.788, 8.732], [8.53, 5.62, 7.151], [6.892, 6.49, 11.047], [7.915, 11.885, 3.642], [4.354, 6.206, 10.697], [10.297, 3.848, 7.072], [6.997, 10.309, 9.246], [2.243, 7.712, 1.953], [11.548, 5.729, 4.654]], "Se": [[1.279, 13.604, 11.051], [10.491, 12.157, 7.27], [12.438, 6.355, 6.733], [3.318, 13.826, 0.629], [4.149, 10.137, 0.671], [1.743, 11.667, 3.538], [2.071, 5.431, 7.35], [13.89, 12.939, 0.317], [3.582, 2.369, 6.658], [0.354, 5.769, 12.776], [7.021, 11.571, 7.091], [6.103, 8.259, 8.506], [12.78, 2.369, 12.424], [8.601, 10.791, 1.66], [5.343, 1.461, 10.512], [4.919, 5.513, 4.984], [3.593, 3.557, 1.984], [0.647, 7.918, 9.572], [5.32, 11.326, 10.726], [6.775, 8.588, 4.874], [10.032, 7.503, 4.118], [12.355, 7.803, 1.483], [8.618, 13.318, 10.309], [1.214, 6.957, 4.001], [0.113, 11.715, 7.915], [1.228, 3.185, 9.966], [0.207, 4.066, 1.948], [7.316, 8.391, 12.451], [10.228, 4.557, 10.277], [8.874, 0.187, 3.91], [10.426, 3.642, 4.592], [12.293, 1.072, 9.043], [3.776, 12.963, 7.674], [6.707, 4.252, 8.093], [3.676, 4.319, 12.121], [5.012, 0.795, 3.977], [10.305, 8.297, 9.862], [13.869, 2.882, 6.052], [0.299, 9.702, 12.747], [5.666, 6.659, 1.282], [7.373, 3.405, 2.541], [3.583, 7.919, 12.272], [6.665, 13.263, 13.661], [12.767, 13.578, 4.436], [11.825, 11.585, 11.124], [10.674, 5.043, 0.248], [12.372, 9.801, 4.868], [3.491, 9.527, 5.902], [7.277, 4.602, 12.676], [9.134, 1.749, 7.726], [11.174, 1.54, 1.726]]}}, "structure_relaxed_by_dft": {"cubic_cell_side_angstrom": 13.913, "positions_angstrom": {"Ge": [[13.134, 11.351, 2.195], [3.645, 11.842, 2.064], [5.37, 4.782, 2.721], [5.372, 12.292, 3.795], [11.934, 6.834, 13.054], [8.036, 2.772, 9.796], [1.086, 7.692, 11.886], [5.254, 1.583, 1.426], [8.792, 9.587, 10.947], [6.927, 13.426, 11.337], [12.713, 3.997, 8.082], [12.261, 12.67, 8.985], [8.947, 6.329, 9.511], [8.427, 10.2, 5.45], [7.85, 6.373, 4.811], [2.701, 7.259, 8.881], [9.533, 3.442, 12.28], [2.73, 4.345, 4.958], [12.169, 3.286, 0.746], [13.242, 6.011, 3.012], [0.382, 9.253, 1.278], [7.103, 1.835, 4.442], [10.631, 8.892, 6.203], [1.537, 0.874, 6.705], [5.638, 2.806, 12.664], [4.787, 11.612, 6.135], [9.862, 11.621, 11.903], [3.782, 9.409, 8.446], [12.675, 11.843, 5.982], [1.415, 2.206, 12.835], [3.213, 11.684, 9.62], [9.46, 12.545, 0.41], [1.118, 0.696, 1.099], [4.452, 8.641, 2.676], [1.308, 0.307, 3.801], [1.02, 1.226, 9.298], [6.58, 1.807, 7.031], [11.795, 1.665, 5.907], [11.573, 0.268, 13.417], [2.924, 5.902, 0.274], [3.179, 4.139, 8.498], [8.505, 5.505, 7.212], [6.869, 6.455, 10.978], [7.821, 11.836, 3.633], [4.31, 5.999, 10.593], [10.22, 3.665, 7.172], [7.061, 10.365, 9.315], [2.222, 7.748, 1.93], [11.501, 5.678, 4.726]], "Se": [[1.721, 0.242, 11.384], [10.681, 12.213, 7.243], [12.125, 6.244, 6.926], [3.36, 13.678, 0.54], [4.165, 10.115, 0.618], [1.575, 11.722, 3.398], [2.036, 5.869, 7.054], [13.655, 12.792, 0.136], [3.486, 2.478, 6.636], [0.276, 5.701, 12.822], [7.108, 11.632, 7.171], [6.001, 8.373, 8.659], [12.789, 2.485, 12.495], [8.484, 10.648, 1.68], [5.844, 1.428, 10.393], [4.937, 5.488, 4.915], [3.542, 3.389, 2.061], [0.491, 7.807, 9.611], [5.498, 11.455, 10.878], [6.775, 8.559, 4.984], [10.002, 7.476, 4.127], [12.31, 7.725, 1.545], [8.981, 13.126, 10.231], [1.197, 6.99, 4.009], [0.298, 11.854, 7.841], [1.101, 3.596, 9.731], [0.114, 3.995, 2.04], [7.409, 8.327, 12.412], [10.56, 4.84, 10.505], [8.777, 0.121, 3.966], [10.356, 3.552, 4.597], [12.424, 1.091, 9.332], [3.916, 13.147, 7.742], [6.608, 4.143, 8.08], [3.72, 3.985, 11.802], [4.924, 0.73, 3.961], [10.257, 8.322, 9.611], [13.843, 2.986, 6.032], [0.277, 9.666, 12.821], [5.492, 6.661, 1.247], [7.297, 3.371, 2.441], [3.48, 7.7, 12.286], [7.309, 13.677, 13.636], [12.784, 13.652, 4.33], [12.082, 11.338, 10.937], [10.57, 5.002, 0.339], [12.598, 9.792, 4.89], [3.471, 9.664, 6.093], [7.32, 4.663, 12.681], [8.989, 1.563, 7.812], [11.077, 1.438, 1.639]]}}, "run_times": ["melt and quench on a learned NEP in LAMMPS, and an anneal on PET-MAD-S 1.6, 6 runs (100 atoms): 728 to 749 s each on 4 vCPUs (Intel Xeon).", "r²SCAN+rVV10 relaxation in VASP, 6 runs (100 atoms): 637 to 1,868 s each on 16 vCPUs (AMD EPYC, Intel Xeon).", "r²SCAN response to a field in VASP, 3 runs (100 atoms): 1,366 to 2,094 s each on 16 vCPUs (AMD EPYC, Intel Xeon).", "r²SCAN+rVV10 force constants in VASP, 3 runs (100 atoms): 502 to 652 s each on 16 vCPUs (AMD EPYC).", "r²SCAN+rVV10 elastic constants in VASP, 6 runs (100 atoms): 637 to 1,465 s each on 16 vCPUs (AMD EPYC, Intel Xeon).", "HSE06 levels in VASP, 4 runs (100 atoms): 91 to 178 s each on 16 vCPUs (AMD EPYC, Intel Xeon).", "r²SCAN optical spectrum in VASP, 4 runs (100 atoms): 402 to 771 s each on 16 vCPUs (AMD EPYC, Intel Xeon).", "r²SCAN response to a field in VASP, with no result: 102 s on 16 vCPUs (Intel Xeon)."]}